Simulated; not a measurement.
{"formula": "K2PbSc2O6", "space_group": "C2/m", "property": "refractive index and optical absorption", "method": {"name": "r²SCAN by independent particles, moved to HSE06's gap, without excitons, local fields, phonons or spin–orbit coupling", "program": "dft", "known_error": "In our tests on 54 crystals with direct gaps over 1.2 eV, it missed the refractive index measured below the gap by 3% on average, while Abbe numbers were about a quarter too high, and absorption near the edge was often only half the measured."}, "notes": ["If p, d or f levels of Pb form a band edge, spin–orbit coupling mixes them, which can brighten a weak or forbidden transition, though not one that parity forbids, and can shrink the spread between polarisations.", "The onsets share the error of HSE06's gap. In our tests on 150 semiconductors to which it gave 1 to 4 eV, HSE06 missed the measured gap by 0.3 eV on average, and was up to about 1 eV too narrow in ionic ones.", "The remaining notes are on the crystal's structure and ground state.", "The gap in r²SCAN is typically 20 to 30% too narrow, by our tests."], "values": {"refractive_index_at_long_wavelengths": 1.91, "electronic_permittivity": 3.64, "refractive_index_at_589_nm": 1.96, "refractive_index_at_589_nm_by_polarisation": {"perpendicular to the ab plane": 1.83, "along a": 2.03, "along b": 2.03}, "birefringence_at_long_wavelengths": 0.167, "birefringence_at_589_nm": 0.192, "abbe_number": 21, "onset_of_direct_absorption_at_1_per_μm_eV": 3.97, "onset_above_band_gap_eV": 0.13, "onset_of_direct_absorption_at_10_per_μm_eV": 4.17, "direct_absorption_at_589_nm_per_μm": 0, "efficiency_of_an_ideal_solar_cell_0.5_μm_thick_by_direct_absorption_percent": 0.0}, "structure": {"cell": {"a": 5.591, "b": 9.716, "c": 6.55, "beta": 106.59}, "sites": [["K", "4g", 0, 0.1676, 0], ["Pb", "2c", 0, 0, 0.5], ["Sc", "4h", 0, 0.3338, 0.5], ["O", "4i", 0.2781, 0, 0.3265], ["O", "8j", 0.2267, 0.1734, 0.674]], "relaxed_in": "r²SCAN", "starting_structure": "a calculated one from the Alexandria database"}, "ground_state": {"method": "r²SCAN", "program": "dft", "energy_above_hull_meV_per_atom": 34, "magnetic_order": "none"}, "notes_on_the_results": {"notes": ["Every transition is moved up by 0.91 eV, which makes the least direct gap 3.93 eV, as in HSE06. The band gap in HSE06 is 3.84 eV, and without phonons nothing is absorbed between the two.", "The transition across r²SCAN's least direct gap, at Γ, is forbidden or nearly so: its Kane energy 2|p|²/m is under 0.01 eV. The first transition at that point whose mean Kane energy is 1 eV or more lies 0.07 eV higher.", "Some polarisation reaches 1 per μm at 3.96 eV, and at 4.11 eV all of them do, a spread of 0.15 eV. The first polarisation lies along b and the last perpendicular to the ab plane, 90° apart.", "Up to 11 eV, the mean ε₂, smoothed by 0.1 eV, has 5 peaks, of which the lowest in energy and the most prominent are 2.7 at 4.4 eV, 3.4 at 5.1 eV, 5.3 at 7.4 eV and 5.0 at 10.1 eV."]}, "run_times": {"this_property": ["HSE06 single point with band energies (11 atoms, 4×4×4 k-mesh, bands at 2 k-points): 49 s on 16 vCPUs (Intel Xeon).", "r²SCAN single point with independent-particle optics (11 atoms, 100 k-points, 91 bands, k·p interpolation between the k-points): 64 s on 4 vCPUs (Intel Xeon).", "r²SCAN single point with independent-particle optics (11 atoms, 100 k-points, 1 k-point for the optics, 29 empty bands): 17 s on 4 vCPUs (Intel Xeon).", "Together these used 18 vCPU-minutes."]}}